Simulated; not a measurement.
{"formula": "SrNi(CN)4·5H2O", "space_group": "C2/m", "property": "surface energy and band edges", "of": {"face": "(0 1 0)", "termination": "2 H, with 2 H at 0.23 Å and 2 N at 0.58 Å beneath it as cut"}, "method": {"name": "r²SCAN+rVV10 on a slab, with HSE06 for the band edges that are marked so", "program": "dft", "known_error": "In our tests on ten faces, ionisation energies were on average 0.4 eV off in HSE06 and 0.8 in r²SCAN, and up to 1.1 and 1.7 too low (MgO), and seven faces' affinities 0.3 and 0.4 eV off on average, and up to 0.9 and 1.2; the surface energy is untested."}, "notes": ["The band edges are the crystal's own, and leave out the face's states in the gap.", "Layers, chains or molecules can stay where the learned potential left them, with forces under the limit, so the outer atoms' moves are unsure.", "The slab is bare and stoichiometric. A learned potential (PET-OMat) chose its cut and starting positions, from which r²SCAN+rVV10 relaxed it, with its middle held. A reconstruction may have been missed.", "The remaining notes are on the crystal's structure and ground state.", "The gap in r²SCAN+rVV10 is typically 20 to 30% too narrow, by our tests."], "caution": "Some of these results are doubtful; see the notes after them.", "structure": {"cell": {"a": 10.313, "b": 15.148, "c": 6.834, "beta": 97.14}, "sites": [["Sr", "4g", 0, 0.3716, 0], ["Ni", "2a", 0, 0, 0], ["Ni", "2c", 0, 0, 0.5], ["C", "4g", 0, 0.1208, 0], ["C", "4h", 0, 0.121, 0.5], ["C", "4i", 0.173, 0, 0.4742], ["C", "4i", 0.1732, 0, 0.9655], ["O", "4i", 0.4934, 0, 0.2514], ["O", "8j", 0.1534, 0.3193, 0.3156], ["O", "8j", 0.188, 0.3232, 0.8021], ["N", "4g", 0, 0.1975, 0], ["N", "4h", 0, 0.1978, 0.5], ["N", "4i", 0.2845, 0, 0.9508], ["N", "4i", 0.2849, 0, 0.4653], ["H", "4i", 0.4165, 0, 0.3229], ["H", "4i", 0.4297, 0, 0.6496], ["H", "8j", 0.1024, 0.2789, 0.3889], ["H", "8j", 0.1902, 0.3619, 0.4124], ["H", "8j", 0.2157, 0.2641, 0.7694], ["H", "8j", 0.2693, 0.3534, 0.8428]], "relaxed_in": "r²SCAN+rVV10", "starting_structure": "a measured one from the Crystallography Open Database", "slab": {"atoms": 150, "thickness_A": 22.7, "surface_cell": {"a": 6.83, "b": 10.31, "gamma": 82.9}}}, "values": {"surface_energy_J_per_m2": 0.41, "ionisation_energy_eV": 6.28, "electron_affinity_eV": 4.16, "ionisation_energy_hse06_eV": 7.56, "electron_affinity_hse06_eV": 3.79, "gap_at_face_eV": 1.85, "filled_surface_states_above_valence_top_eV": 0.28, "tensile_surface_stress_averaged_over_directions_N_per_m": 0.7, "outer_atoms_move_out_from_slab_middle_A": {"H": -0.53}}, "ground_state": {"method": "r²SCAN+rVV10", "program": "dft", "energy_above_hull_meV_per_atom": 178, "magnetic_order": "none"}, "notes_on_the_results": {"notes": ["Relaxing moves H atoms by up to 1.7 Å, so the values are of a face that has rearranged, and may no longer end as it was cut.", "The band edges in HSE06 rest on its gap for the crystal, of 3.77 eV. If this gap lies between the filled and the empty d levels of Ni, HSE06 may overstate it, since in pyrite it sets such levels over 1 eV farther apart than GW does (Zhang and Jiang, 2021, Front. Chem. 9, 747972).", "The cut breaks 2.9 Sr–N (2.64 Å) bonds per nm², besides 5.7 H···N (1.84 Å) and 5.7 H···O (1.99 Å) hydrogen bonds, for the two new faces together.", "The remaining notes are on the crystal's structure and ground state.", "Its volume ends 5% smaller than in the measured structure from which it began. The calculation leaves out thermal and zero-point expansion."]}, "run_times": {"this_property": ["The learned potential PET-OMat, first guess at the structure, which DFT may not use (50 atoms): 20 s on 4 vCPUs (AMD EPYC).", "The learned potential PET-OMat, screening and relaxations of candidate slabs, 6 runs: from 25 s (at most 128 atoms) to 32 min (at most 200 atoms, 1 face) on 16 vCPUs, summing to 83 min.", "r²SCAN+rVV10 relaxation in a fixed cell, 6 runs (cell with vacuum): from 46 s (100 atoms, 6 k-points, 9 steps) to 6.0 min (300 atoms, 4 k-points, 10 steps) on 16 vCPUs (AMD EPYC), summing to 15 min.", "r²SCAN+rVV10 single point, 17 runs: from 9 s (50 atoms, 24 k-points) to 3.3 min (150 atoms, 36 k-points, cell with vacuum) on 16 vCPUs, summing to 20 min.", "r²SCAN+rVV10 single point with band energies, 5 runs: from 5 s (50 atoms, 24 k-points, bands at 1 k-point) to 5.0 min (300 atoms, 6 k-points, bands at 14 k-points, cell with vacuum) on 16 vCPUs (AMD EPYC), summing to 11 min.", "HSE06 single point (50 atoms, 24 k-points): 22 s on 32 vCPUs (AMD EPYC).", "HSE06 single point, 2 runs (cell with vacuum): 80 s (100 atoms, 4 k-points) and 4.2 min (200 atoms, 2 k-points) on 16 vCPUs (AMD EPYC).", "Together these used 36 vCPU-hours.", "These runs were for 5 cuts of its faces together."]}}